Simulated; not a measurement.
{"formula": "LiGaTe2", "space_group": "I-42d", "property": "relaxed structure and ground state", "method": {"name": "PBE", "program": "VASP 6.6.1", "in_general": "The crystal is relaxed with density functional theory in VASP, a plane-wave PAW code, using PBE, a GGA functional, with spin. DFT starts from a learned potential's guess (PET-MAD or PET-OMat) where that lies near the starting structure, and from the starting structure too where the guess goes far. A few collinear magnetic orders are tried wherever a moment survives, and the relaxation keeps the starting symmetry unless such an order lowers it. All this is at 0 K, for perfectly ordered crystals, without zero-point energy, spin–orbit coupling, a Hubbard U or long-range dispersion forces. VASP gives the energies, forces and stresses, and our own optimiser moves the atoms and the cell, with the stress corrected for the finite cutoff.", "caveats": ["Spin–orbit coupling, which is left out, may narrow this gap. In our tests on 257 tellurides, pooled over methods from PBE and r²SCAN to hybrids and G₀W₀, it took 0.2 eV off the gap in the median, and up to 0.6."]}, "values": {"volume_Å3_per_atom": 30.78, "density_g_per_cm3": 4.48, "formation_energy_eV_per_atom": -0.629, "band_gap_eV": 1.6, "least_direct_gap_eV": 1.6, "magnetic_order": "none"}, "structure": {"cell": {"a": 6.413, "c": 11.975}, "sites": [["Li", "4a", 0, 0, 0], ["Ga", "4b", 0, 0, 0.5], ["Te", "8d", 0.2648, 0.25, 0.125]], "relaxed_in": "PBE", "starting_structure": "a calculated one from the Materials Project", "before_relaxation": {"space_group": "I-42d", "cell": {"a": 6.357, "c": 11.859}, "sites": [["Li", "4a", 0, 0, 0], ["Ga", "4b", 0, 0, 0.5], ["Te", "8d", 0.2661, 0.25, 0.125]]}}, "notes_on_the_results": {"notes": ["Relaxed LiGaTe₂: space group I-42d, 8 atoms in the primitive cell, 30.78 Å³ per atom, 4.48 g/cm³", "Neighbours: Li has 4 Te at 2.77 Å [LiTe₄ tetrahedron, angles 107 to 115°]. Ga has 4 Te at 2.66 Å [GaTe₄ tetrahedron]. Te has 2 Ga at 2.66 Å and 2 Li at 2.77 Å.", "Formation energy: −0.629 eV per atom, from bcc Li (space group Im-3m), α-Ga (space group Cmce) and trigonal Te (space group P3_121).", "Magnetism: no moments survive from a start with parallel spins.", "Band gap (PBE): 1.60 eV, direct, at Γ. Spin–orbit coupling, which is left out, may narrow this gap. In our tests on 257 tellurides, pooled over methods from PBE and r²SCAN to hybrids and G₀W₀, it took 0.2 eV off the gap in the median, and up to 0.6."]}, "run_times": {"this_calculation": ["VASP, PBE single point, 2 runs (8 atoms): 13 s (75 k-points) and 19 s (3×3×3 k-mesh, spin-polarised, light settings) on 16 vCPUs (AMD EPYC).", "The learned potential PET-OMat, finite-difference Hessian to precondition DFT's relaxation (8 atoms): 14 s on 4 vCPUs (Intel Xeon).", "VASP, PBE relaxation (8 atoms, 3×3×3 k-mesh, 3 steps): 33 s on 16 vCPUs (Intel Xeon).", "VASP, PBE single point with band energies (8 atoms, 36 k-points, bands at 53 k-points): 34 s on 16 vCPUs (Intel Xeon).", "Together these used 27 vCPU-minutes."]}}